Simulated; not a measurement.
{"formula": "K2NaFeF6", "space_group": "Fm-3m", "property": "altermagnetism and spin splitting", "method": {"name": "r²SCAN+U (U = 2.5 eV on Fe)", "program": "dft", "known_error": "Its classing of a given order agreed with a second analysis for all 137 antiferromagnets in our tests, so it is as sure as the calculated order and structure."}, "notes": ["These values belong to the calculated collinear order, which may well not be the real one, and another order would have others.", "The remaining notes are on the crystal's structure and ground state.", "In our tests on five chlorides and bromides, the gap in r²SCAN with a U was up to 1.5 eV too narrow. We have tested no fluoride, whose gap may be several eV too narrow.", "r²SCAN+U can choose the wrong magnetic order, or give one to a crystal that really has none."], "values": {"is_altermagnet": false, "largest_spin_moment_within_a_sphere_μB": 4.08}, "structure": {"cell": {"a": 8.293}, "sites": [["K", "8c", 0.25, 0.25, 0.25], ["Na", "4a", 0, 0, 0], ["Fe", "4b", 0.5, 0.5, 0.5], ["F", "24e", 0.2666, 0, 0]], "relaxed_in": "r²SCAN+U (U = 2.5 eV on Fe)", "starting_structure": "a calculated one from the Materials Project"}, "ground_state": {"method": "r²SCAN+U", "program": "dft", "energy_above_hull_meV_per_atom": 0, "magnetic_order": "antiferromagnetic"}, "notes_on_the_results": {"notes": ["In the calculated order, spins are opposed in 2/3 of the Fe–Fe pairs at 5.86 Å and in none at 8.29 Å. The real crystal's pattern can be another.", "It isn't an altermagnet, since a translation takes one spin's atoms to the other's, which makes the two spins' bands the same at every k-point. None of the orders that were searched is one."]}}